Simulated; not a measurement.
{"formula": "CaAg2Bi2", "space_group": "Cmcm", "property": "optical response and colour of a metal", "method": {"name": "r²SCAN+rVV10", "program": "dft", "known_error": "In our tests on 21 metals, its reflectance near 633 nm missed the measured one by 4 percentage points in the median, but by 19 to 28 in copper, TiN and AuAl₂, and in an earlier test by 38 in VN."}, "notes": ["The spectrum is that of independent particles, without local fields or spin–orbit coupling. The free electrons' damping isn't calculated, but taken as 0.1 eV. The transitions between bands are smeared by 0.1 eV, and their lifetimes, which would smooth peaks and dips, are left out.", "A reflectance is a flat surface's at normal incidence, and the colour is that of its mirror reflection in daylight. They and ε are means over polarisations. The film is free-standing and has that mean ε, and the sunlight is AM1.5G. The sphere is far smaller than the wavelength, and a value for a range is a mean over photon energy. The dip is the lowest clear local minimum from 390 to 750 nm, and its place is only rough.", "r²SCAN+rVV10 puts the filled d bands of Ag too high, so any transitions from them begin too low, in a true metal by some tenths of an eV.", "The lowest plasmon is taken as the first energy at which ε₁ rises through zero with an ε₂ under 2, or under 5 if that zero is sharp. The strongest peak of energy loss can lie far higher. Over 8 eV ε₁ often grazes zero, so the plasmon can be many eV wide, and another zero could have counted. Its energy hasn't been tested against measurement."], "values": {"unscreened_plasma_energy_of_free_electrons_eV": 4.87, "least_unscreened_plasma_energy_over_polarisations_eV": 3.55, "polarisation_of_plasmon_and_onset": "along a", "lowest_plasmon_eV": 11.23, "interband_onset_eV": null, "reflectance_percent": {"450 nm": 42, "550 nm": 44, "633 nm": 59, "650 nm": 62}, "permittivity_at_633_nm": {"ε1": -5.1, "ε2": 8.3}, "dip_in_reflectance": {"wavelength_nm": 490, "reflectance_percent": 38}, "interband_ε2": {"0.5 eV": 87, "0.75 eV": 52, "1 eV": 33, "1.25 eV": 19, "1.5 eV": 12, "2 eV": 8.0, "3 eV": 14, "5 eV": 4.8}, "plasmonic_quality_−ε1/ε2_at_633_nm": 0.62, "colour_CIELAB": {"L*": 74, "a*": 11, "b*": 5, "C*": 12}, "sunlight_absorbed_by_an_opaque_piece_percent": 35, "daylight_through_a_10_nm_film_percent": 44, "width_of_hyperbolic_range_eV": 0.0, "absorption_of_a_small_sphere_in_water_um2_per_um3": {"400 to 700 nm": 22, "700 to 1350 nm": 4.5}, "mean_interband_ε2_from_800_to_2500_nm": 37}, "structure": {"cell": {"a": 4.584, "b": 23.693, "c": 4.59}, "sites": [["Ca", "4c", 0, 0.1404, 0.25], ["Ag", "4c", 0, 0.5348, 0.25], ["Ag", "4c", 0, 0.9644, 0.25], ["Bi", "4c", 0, 0.3881, 0.25], ["Bi", "4c", 0, 0.7489, 0.25]], "relaxed_in": "r²SCAN+rVV10", "starting_structure": "a calculated one from the Alexandria database"}, "ground_state": {"method": "r²SCAN+rVV10", "program": "dft", "energy_above_hull_meV_per_atom": 51, "magnetic_order": "none"}, "notes_on_the_results": {"notes": ["The free electrons' plasma energy is 4.87 eV (5.7 along a, 3.6 along b and 5.1 along c). The plasmon is given for light polarised along a, where the crystal conducts best. That polarisation's ε₁ first rises through zero at 2.39 eV, but with an ε₂ of 6.0 that is too damped to count as a plasmon. The lowest zero that is sharp, or has little loss, is the plasmon at 11.23 eV.", "Up to 8 eV, the mean ε₂ of the transitions between bands has a local peak of 14 at 3.1 eV. For light polarised along a, the ε₂ of the transitions between bands is already over 1 at 0.3 eV, the lowest energy that is looked at, so no onset is given. A clear window, in which it stays under 1 just above the plasmon, is looked for only where the plasmon lies under 5 eV.", "At 633 nm, by axis, ε is −8.2 + 5.2i along a, −2.2 + 12i along b and −4.9 + 7.9i along c. Depending on the polarisation, it reflects 72% along a, 49% along b and 55% along c, a contrast of 23 points.", "Between 0.5 and 5 eV, a small sphere of it in water absorbs with its most prominent peak at 2.18 eV, where its cross-section for each volume is 30 μm² per μm³ and ε is −3.6 + 5.2i for the polarisation that absorbs most. By 5 eV that cross-section has risen further, to 102. The sphere's plasmon needs ε₁ near −3.5 and a small ε₂.", "From 2.95 eV to 3.15 eV, ε₁ is negative for one polarisation and positive for another, and that is the widest of several such stretches. But to count as hyperbolic it has to be larger in size than ε₂ in both, and no such range is 0.05 eV wide. Within that stretch it comes nearest at 3.01 eV, where ε is 0.92 + 14i along a, −1.1 + 16i along b and −0.10 + 13i along c."]}, "run_times": {"this_property": ["r²SCAN+rVV10 single point with independent-particle optics (10 atoms, 240 k-points, 160 bands, k·p interpolation between the k-points): 3.8 min on 4 vCPUs (AMD EPYC)."]}}